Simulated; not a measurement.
{"formula": "Sn3Sb8", "space_group": "R-3m", "property": "relaxed structure and formation energy", "method": {"name": "r²SCAN+rVV10", "program": "dft"}, "notes": ["A learned potential took the relaxation's first steps, and DFT finished it. No distortion of lower symmetry was looked for, except any that an order of spins or orbitals brings, so the crystal may be unstable against one.", "The values with spin–orbit coupling rest on a further run, with no atom moved. All the others leave it out.", "The hull is built from a list of measured and predicted phases of these elements, in the same method. Most of those were relaxed by a learned potential and then loosely by DFT, which in a few left the potential's cell as it was.", "The states at the Fermi level are averaged over about 0.1 eV.", "A label such as Sn1 counts that element's sites, in the structure's order.", "The formation energy is relative to grey Sn and rhombohedral Sb.", "Our list of phases has no other structure of this formula, so none was compared."], "values": {"formation_energy_eV_per_atom": 0.006, "energy_above_hull_meV_per_atom": 13, "cohesive_energy_eV_per_atom": 2.97, "band_gap_eV": 0.0, "states_at_fermi_level_per_eV_per_atom": 0.2, "unenhanced_sommerfeld_coefficient_mJ_per_K2_per_mol_of_atoms": 0.46, "density_g_per_cm3": 6.77, "volume_Å3_per_atom": 29.67, "magnetic_order": "none", "formation_energy_with_spin_orbit_eV_per_atom": 0.007, "band_gap_with_spin_orbit_eV": 0.0, "states_at_fermi_level_with_spin_orbit_per_eV_per_atom": 0.17, "dimensions_of_bonding": 3, "is_polar": false, "nearest_neighbours_Å": {"Sb–Sb": 2.94, "Sn–Sb": 2.97}, "neighbours": {"Sn1": "6 Sb at 3.11 Å [octahedron]", "Sn2": "6 Sb (3 at 2.97 and 3 at 3.26 Å) [octahedron, angles 84 to 95°]", "Sb1": "3 Sb at 2.95 Å and 3 Sn at 3.26 Å", "Sb2": "6 Sb (3 at 2.94 and 3 at 3.31 Å) [octahedron, uneven bonds, angles 83 to 96°]", "Sb3": "6 Sn (3 at 2.97 and 3 at 3.11 Å) [octahedron, angles 88 to 95°]", "Sb4": "6 Sb (3 at 2.95 and 3 at 3.31 Å) [octahedron, uneven bonds, angles 83 to 96°]"}, "lowest_mixture_of_other_formulas": [{"formula": "SnSb", "space_group": "C2/m", "share_of_atoms": 0.545, "formation_energy_eV_per_atom": -0.014, "structure_is_by_analogy": true}, {"formula": "Sb", "share_of_atoms": 0.455}], "energy_above_that_mixture_meV_per_atom": 13}, "structure": {"cell": {"a": 4.37, "c": 59.207}, "sites": [["Sn", "3a", 0, 0, 0], ["Sn", "6c", 0, 0, 0.2763], ["Sb", "6c", 0, 0, 0.0919], ["Sb", "6c", 0, 0, 0.1795], ["Sb", "6c", 0, 0, 0.364], ["Sb", "6c", 0, 0, 0.451]], "relaxed_in": "r²SCAN+rVV10", "before_relaxation": {"source": "a calculated one from the Alexandria database", "space_group": "R-3m", "cell": {"a": 4.43, "c": 60.3}, "sites": [["Sn", "3a", 0, 0, 0], ["Sn", "6c", 0, 0, 0.2769], ["Sb", "6c", 0, 0, 0.0922], ["Sb", "6c", 0, 0, 0.1793], ["Sb", "6c", 0, 0, 0.3639], ["Sb", "6c", 0, 0, 0.4508]]}}, "notes_on_the_results": {"notes": ["The relaxed crystal is itself among the listed phases, one from Alexandria.", "No moments survive from a start with parallel spins.", "It has no gap, as the valence and conduction bands overlap, by at least 0.63 eV.", "With spin–orbit coupling it has no gap, as the valence and conduction bands overlap by at least 0.51 eV. Without it there is none, as they overlap by at least 0.63 eV. The two overlaps come from different k-points, so a change in them needn't all be the coupling's."], "on_the_method": {"known_error": "On compounds with a large volume per atom in our tests, it missed measured formation enthalpies by 0.06 eV per atom and volumes by 1.7% on average. Its competing phases and elements may have used any of our builds. Put on one zero, their energies agreed within 0.13 meV per atom in nine of ten, but about one magnetic run in fifty ended in another state."}}, "run_times": {"relaxation_and_ground_state": ["The learned potential PET-MAD, first guess at the structure, which DFT may not use (11 atoms): 10 s on 4 vCPUs (AMD EPYC).", "r²SCAN+rVV10 single point, 2 runs (11 atoms): 10 s (121 k-points, light settings) and 12 s (49 k-points, spin-polarised) on 4 vCPUs (AMD EPYC).", "r²SCAN+rVV10 single point (11 atoms, 121 k-points, spin-polarised, light settings): 6 s on 16 vCPUs (AMD EPYC).", "r²SCAN+rVV10 relaxation, 2 runs (11 atoms): 15 s (169 k-points, 8 steps) and 22 s (361 k-points, 7 steps) on 16 vCPUs (AMD EPYC).", "r²SCAN+rVV10 single point with band energies, 4 runs (11 atoms, 169 k-points): from 7 s (bands at 22 k-points) to 25 s (bands at 268 k-points) on 16 vCPUs (AMD EPYC), summing to 51 s.", "r²SCAN+rVV10 single point with density of states (11 atoms, 64 k-points, 512-point k-mesh for the density of states): 11 s on 16 vCPUs (AMD EPYC).", "r²SCAN+rVV10+SOC single point with density of states (11 atoms, 64 k-points, 512-point k-mesh for the density of states): 21 s on 16 vCPUs (AMD EPYC).", "r²SCAN+rVV10+SOC single point with band energies (11 atoms, 64 k-points, bands at 11 k-points): 12 s on 16 vCPUs (AMD EPYC).", "Together these used 39 vCPU-minutes."]}}